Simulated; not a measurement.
{"series": "Ions by the loss of Me from InMe(OH)ₙ, in the gas", "what_changes": "the number of OH ligands, n", "about": "These values are gathered from the members' own records, and the series may have further members that aren't given here. A pair of members is compared in the methods that have both. The methods disagree on it if two put it in opposite orders, each by more than any stated margin, and it's otherwise too close to tell if one is within that margin. Signs are counted likewise. A percentage is null where the mean size is within the margin. Agreement between methods doesn't show that they're right.", "quantities": [{"quantity": "the threshold at 0 K of dissociative attachment, with the electron on what is lost, in eV", "methods_and_checks": ["A threshold is the least energy that an electron has to bring for the parts at rest, with no barrier or resonance calculated, and a negative one means that the step gives out energy. Single points in PySCF, in a triple-zeta basis with diffuse functions (quadruple zeta for CCSD(T)), on ωB97X-D3(BJ) structures, with a shared spin–orbit shift and, unless the value is vertical, zero-point energy. A member may never have been made. Each ion has the lowest form that any start reached. Other isomers weren't searched for, and may lie lower. Thresholds of attachment aren't checked against measurements."], "members": [{"member": "e⁻ + InMe → In + CH3⁻", "ωB97M-V": 2.17, "PBE0-D3(BJ)": 2.22, "r²SCAN-D4": 2.15, "B2GP-PLYP-D3(BJ)": 2.22, "CCSD(T)": 2.14}, {"member": "e⁻ + InMe(OH) → In(OH) + CH3⁻", "ωB97M-V": 0.61, "PBE0-D3(BJ)": 0.76, "r²SCAN-D4": 0.77, "B2GP-PLYP-D3(BJ)": 0.6, "CCSD(T)": 0.53}, {"member": "e⁻ + InMe(OH)2 → In(OH)2 + CH3⁻", "ωB97M-V": 2.64, "PBE0-D3(BJ)": 2.61, "r²SCAN-D4": 2.47, "B2GP-PLYP-D3(BJ)": 2.64, "CCSD(T)": 2.64}], "agreement": {"margin": 0.05, "all methods": {"on_each_member's_sign": {"agree": 3, "disagree": 0}, "on_each_pair's_order": {"agree": 3, "disagree": 0}}, "PBE0-D3(BJ) against ωB97M-V": {"on_each_member's_sign": {"agree": 3, "disagree": 0}, "on_each_pair's_order": {"agree": 3, "disagree": 0}, "mean_difference": 0.0567, "mean_absolute_difference_as_percent_of_the_mean_size": 4.2, "mean_absolute_difference_in_changes_between_members_as_percent_of_their_mean_size": 8.9}, "r²SCAN-D4 against ωB97M-V": {"on_each_member's_sign": {"agree": 3, "disagree": 0}, "on_each_pair's_order": {"agree": 3, "disagree": 0}, "mean_difference": -0.01, "mean_absolute_difference_as_percent_of_the_mean_size": 6.5, "mean_absolute_difference_in_changes_between_members_as_percent_of_their_mean_size": 16.3}, "B2GP-PLYP-D3(BJ) against ωB97M-V": {"on_each_member's_sign": {"agree": 3, "disagree": 0}, "on_each_pair's_order": {"agree": 3, "disagree": 0}, "mean_difference": 0.0133, "mean_absolute_difference_as_percent_of_the_mean_size": 1.1, "mean_absolute_difference_in_changes_between_members_as_percent_of_their_mean_size": 3.0}, "CCSD(T) against ωB97M-V": {"on_each_member's_sign": {"agree": 3, "disagree": 0}, "on_each_pair's_order": {"agree": 3, "disagree": 0}, "mean_difference": -0.0367, "mean_absolute_difference_as_percent_of_the_mean_size": 2.0, "mean_absolute_difference_in_changes_between_members_as_percent_of_their_mean_size": 3.9}}}, {"quantity": "the threshold at 0 K of dissociative ionisation, in eV", "methods_and_checks": ["A threshold is the least energy that an electron has to bring for the parts at rest, with no barrier or resonance calculated, and a negative one means that the step gives out energy. Single points in PySCF, in a triple-zeta basis with diffuse functions (quadruple zeta for CCSD(T)), on ωB97X-D3(BJ) structures, with a shared spin–orbit shift and, unless the value is vertical, zero-point energy. A member may never have been made. Each ion has the lowest form that any start reached. Other isomers weren't searched for, and may lie lower. The check that follows covers only the members that are marked as within it. On 16 measured thresholds of dissociative ionisation (of halomethanes, three hydrides and three carbonyls), ωB97M-V is off by a mean of 0.25 eV (2.1%), which passes the limit of 3% that was set beforehand, as do its trends."], "members": [{"member": "e⁻ + InMe → In⁺ + CH3 + 2 e⁻", "ωB97M-V": 7.98, "PBE0-D3(BJ)": 7.97, "r²SCAN-D4": 7.93, "B2GP-PLYP-D3(BJ)": 7.9, "CCSD(T)": 7.95}, {"member": "e⁻ + InMe(OH) → In(OH)⁺ + CH3 + 2 e⁻", "ωB97M-V": 9.76, "PBE0-D3(BJ)": 9.65, "r²SCAN-D4": 9.59, "B2GP-PLYP-D3(BJ)": 9.7, "CCSD(T)": 9.75}, {"member": "e⁻ + InMe(OH)2 → In(OH)2⁺ + CH3 + 2 e⁻", "ωB97M-V": 10.38, "PBE0-D3(BJ)": 10.26, "r²SCAN-D4": 10.14, "B2GP-PLYP-D3(BJ)": 10.31, "CCSD(T)": 10.4}], "agreement": {"margin": 0.05, "all methods": {"on_each_member's_sign": {"agree": 3, "disagree": 0}, "on_each_pair's_order": {"agree": 3, "disagree": 0}}, "PBE0-D3(BJ) against ωB97M-V": {"on_each_member's_sign": {"agree": 3, "disagree": 0}, "on_each_pair's_order": {"agree": 3, "disagree": 0}, "mean_difference": -0.08, "mean_absolute_difference_as_percent_of_the_mean_size": 0.9, "mean_absolute_difference_in_changes_between_members_as_percent_of_their_mean_size": 4.6}, "r²SCAN-D4 against ωB97M-V": {"on_each_member's_sign": {"agree": 3, "disagree": 0}, "on_each_pair's_order": {"agree": 3, "disagree": 0}, "mean_difference": -0.153, "mean_absolute_difference_as_percent_of_the_mean_size": 1.6, "mean_absolute_difference_in_changes_between_members_as_percent_of_their_mean_size": 7.9}, "B2GP-PLYP-D3(BJ) against ωB97M-V": {"on_each_member's_sign": {"agree": 3, "disagree": 0}, "on_each_pair's_order": {"agree": 3, "disagree": 0}, "mean_difference": -0.07, "mean_absolute_difference_as_percent_of_the_mean_size": 0.7, "mean_absolute_difference_in_changes_between_members_as_percent_of_their_mean_size": 0.8}, "CCSD(T) against ωB97M-V": {"on_each_member's_sign": {"agree": 3, "disagree": 0}, "on_each_pair's_order": {"agree": 3, "disagree": 0}, "mean_difference": -0.00667, "mean_absolute_difference_as_percent_of_the_mean_size": 0.2, "mean_absolute_difference_in_changes_between_members_as_percent_of_their_mean_size": 2.1}}}, {"quantity": "the threshold at 0 K of dissociative attachment, with the electron on what remains, in eV", "methods_and_checks": ["A threshold is the least energy that an electron has to bring for the parts at rest, with no barrier or resonance calculated, and a negative one means that the step gives out energy. Single points in PySCF, in a triple-zeta basis with diffuse functions (quadruple zeta for CCSD(T)), on ωB97X-D3(BJ) structures, with a shared spin–orbit shift and, unless the value is vertical, zero-point energy. A member may never have been made. Each ion has the lowest form that any start reached. Other isomers weren't searched for, and may lie lower. Thresholds of attachment aren't checked against measurements."], "members": [{"member": "e⁻ + InMe → In⁻ + CH3", "note": "One determinant may give only part of the spin–orbit lowering of the free In⁻, so thresholds that produce it may be too high.", "ωB97M-V": 1.98, "PBE0-D3(BJ)": 1.77, "r²SCAN-D4": 1.57, "B2GP-PLYP-D3(BJ)": 1.94, "CCSD(T)": 1.9}, {"member": "e⁻ + InMe(OH) → In(OH)⁻ + CH3", "ωB97M-V": 0.63, "PBE0-D3(BJ)": 0.54, "r²SCAN-D4": 0.43, "B2GP-PLYP-D3(BJ)": 0.52, "CCSD(T)": 0.51}, {"member": "e⁻ + InMe(OH)2 → In(OH)2⁻ + CH3", "ωB97M-V": 0.29, "PBE0-D3(BJ)": 0.26, "r²SCAN-D4": 0.07, "B2GP-PLYP-D3(BJ)": 0.18, "CCSD(T)": 0.22}], "agreement": {"margin": 0.05, "all methods": {"on_each_member's_sign": {"agree": 3, "disagree": 0}, "on_each_pair's_order": {"agree": 3, "disagree": 0}}, "PBE0-D3(BJ) against ωB97M-V": {"on_each_member's_sign": {"agree": 3, "disagree": 0}, "on_each_pair's_order": {"agree": 3, "disagree": 0}, "mean_difference": -0.11, "mean_absolute_difference_as_percent_of_the_mean_size": 11.4, "mean_absolute_difference_in_changes_between_members_as_percent_of_their_mean_size": 10.7}, "r²SCAN-D4 against ωB97M-V": {"on_each_member's_sign": {"agree": 3, "disagree": 0}, "on_each_pair's_order": {"agree": 3, "disagree": 0}, "mean_difference": -0.277, "mean_absolute_difference_as_percent_of_the_mean_size": 28.6, "mean_absolute_difference_in_changes_between_members_as_percent_of_their_mean_size": 12.4}, "B2GP-PLYP-D3(BJ) against ωB97M-V": {"on_each_member's_sign": {"agree": 3, "disagree": 0}, "on_each_pair's_order": {"agree": 3, "disagree": 0}, "mean_difference": -0.0867, "mean_absolute_difference_as_percent_of_the_mean_size": 9.0, "mean_absolute_difference_in_changes_between_members_as_percent_of_their_mean_size": 4.1}, "CCSD(T) against ωB97M-V": {"on_each_member's_sign": {"agree": 3, "disagree": 0}, "on_each_pair's_order": {"agree": 3, "disagree": 0}, "mean_difference": -0.09, "mean_absolute_difference_as_percent_of_the_mean_size": 9.3, "mean_absolute_difference_in_changes_between_members_as_percent_of_their_mean_size": 3.0}}}]}